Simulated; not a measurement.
{"formula": "Pb2CdNpO6", "space_group": "P2_1/c", "property": "Mössbauer parameters", "of": {"nucleus": "237Np"}, "method": {"name": "r²SCAN", "program": "dft", "known_error": "In our tests its isomer shifts missed 6 measured ones by 6 mm/s on average, of a range of 92."}, "notes": ["The parameters are for atoms at rest. They are calculated with harder PAW data than usual. Velocities are for the γ ray of 59.54 keV. They are calculated without the U, on the structure and in the magnetic order that r²SCAN+U gave. The coupling is eQVzz, for the ground level's tabulated quadrupole moment Q of +3886 mb (Stone, IAEA, INDC(NDS)-0833, 2021).", "The isomer shift is against NpAl₂, from the density at the nucleus by a straight line that is fitted to the measured shifts of 6 sites. So few sites, of which only one is in a metal, make the known error itself unsure. The one of Np(VI) was missed by 16 mm/s when it was left out of the fit. We haven't compared this nucleus's calculated couplings with measured ones.", "Spin–orbit coupling is left out, which can move the gradients at and beside Pb and Np. In our tests it moved some heavy elements' by next to nothing, and Bi's in Bi₂Se₃ by over half.", "The gradients are those of the magnetic state, whose order, uneven filling of the orbitals or slight distortion can give a site a gradient or an asymmetry that the structure's symmetry forbids.", "The line was fitted to shifts from −57 to +35 mm/s, so one outside that range may be further off.", "The remaining notes are on the crystal's structure and ground state.", "The ground state's moments on neptunium are the spins alone, without the orbital moments that spin–orbit coupling brings. The real moments on neptunium, and their order, may be quite different, or they may vanish.", "With spin–orbit coupling a gap in r²SCAN+U is usually too narrow, so it needn't be nearer the real one than the gap without.", "r²SCAN+U can choose the wrong magnetic order, or give one to a crystal that really has none."], "caution": "The crystal's structure or ground state is in some doubt; see the notes after the results.", "values": {"sites": {"Np": {"isomer_shift_mm_per_s": -60, "quadrupole_coupling_mm_per_s": null}}}, "structure": {"cell": {"a": 5.857, "b": 6.081, "c": 10.38, "beta": 124.26}, "sites": [["Pb", "4e", 0.247, 0.0474, 0.7336], ["Cd", "2a", 0, 0, 0], ["Np", "2d", 0.5, 0, 0.5], ["O", "4e", 0.1706, 0.1743, 0.4772], ["O", "4e", 0.2813, 0.7278, 0.4546], ["O", "4e", 0.3449, 0.0424, 0.2574]], "relaxed_in": "r²SCAN+U (U = 1 eV on Np)", "starting_structure": "a calculated one from the Alexandria database"}, "ground_state": {"method": "r²SCAN+U", "program": "dft", "energy_above_hull_meV_per_atom": 7, "magnetic_order": "antiferromagnetic", "kind_of_order_is_decided_in_this_method": false}, "notes_on_the_results": {"notes": ["At Np the calculation gives a quadrupole coupling eQVzz of −46.18 mm/s, from Vzz = −23.6 at 81° to its shortest bond (to O) and η = 0.66, with Vzz in 10²¹ V/m².", "No quadrupole coupling is given as a value, since the f shell may be partly filled, and this calculation can't be relied on for which of its orbitals are filled.", "No hyperfine field is given, since at Np it usually comes mostly from the 5f electrons' orbital moment, which needs spin–orbit coupling.", "The remaining notes are on the crystal's structure and ground state.", "The magnetic order is undecided, since the lowest states are too close to rank with confidence.", "The gap depends on the order: in r²SCAN+U and on the same k-points, another state, with a net moment of 1.0 μB per formula unit, has a gap that is 0.13 eV narrower.", "The electrons with a U may settle in several states, and this is the lowest that a search found in this cell."]}, "run_times": {"this_property": ["r²SCAN single point, 2 runs (20 atoms, spin-polarised): 15 s (36 k-points) and 32 s (126 k-points) on 16 vCPUs (AMD EPYC).", "r²SCAN single point with electric field gradients (20 atoms, 126 k-points, spin-polarised, 800 eV cutoff): 1.7 min on 16 vCPUs (AMD EPYC).", "Together these used 40 vCPU-minutes."]}}